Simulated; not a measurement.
{"formula": "Sr2CaBN3", "space_group": "P4/mmm", "property": "Seebeck coefficient against doping and temperature", "of": {"carriers": "electrons"}, "method": {"name": "Boltzmann equation at a constant relaxation time, on r²SCAN's bands with spin–orbit coupling", "program": "The DFT code and BoltzTraP2 26.3.1", "known_error": "In our only tests with gaps over 1 eV in r²SCAN, on three oxides and TiCoSb, whose gaps reach 2.2 eV, it fell short of all 14 measured coefficients, typically by a third. Our checks add no k-points between the lines that a note describes, so a value can occasionally be off by several times what they show, above all where many bands cross near an edge, as in a supercell."}, "notes": ["Each mass is that of one parabolic band with as many electrons and the same conductivity or Seebeck coefficient.", "The values without an axis are for grains of all orientations side by side.", "While one sign of carrier conducts, the coefficient depends on how the relaxation time changes with energy, and not on its length. The second set of values has scattering in proportion to the density of states, which in doped crystals missed measurements by more, nearly always falling short, and sometimes had the wrong sign.", "Doping only moves the Fermi level in the static crystal's bands, which is crude at 10²¹ per cm³. Phonon drag and polarons are left out, and whether the crystal can be so doped or so heated isn't calculated.", "The remaining notes are on the crystal's structure and ground state.", "The gap in r²SCAN is typically 20 to 30% too narrow, by our tests."], "caution": "Some of these results are doubtful; see the notes after them.", "structure": {"cell": {"a": 3.716, "c": 8.379}, "sites": [["Sr", "2g", 0, 0, 0.2849], ["Ca", "1c", 0.5, 0.5, 0], ["B", "1d", 0.5, 0.5, 0.5], ["N", "1a", 0, 0, 0], ["N", "2h", 0.5, 0.5, 0.3392]], "relaxed_in": "r²SCAN", "starting_structure": "a calculated one, made by putting other elements into a structure from the Materials Project or the Crystallography Open Database and relaxing it with the learned potential PET-OMat"}, "values": {"net_doping_per_cm3": [1e+18, 1e+19, 1e+20, 1e+21], "seebeck_coefficient_microvolt_per_K": {"300 K": [-361, -176, -52, null], "600 K": [-453, -259, -99, null], "900 K": [-513, -319, -150, null]}, "seebeck_coefficient_with_scattering_by_density_of_states_microvolt_per_K": {"300 K": [-315, -134, -28, null], "600 K": [-401, -210, -58, null], "900 K": [-453, -258, -86, null]}, "seebeck_coefficient_by_axis_microvolt_per_K": {"a": {"300 K": [-361, -175, -51, null], "600 K": [-453, -259, -99, null], "900 K": [-512, -319, -151, null]}, "c": {"300 K": [-362, -176, -52, null], "600 K": [-453, -260, -100, null], "900 K": [-514, -319, -150, null]}}, "conductivity_over_relaxation_time_1e18_per_ohm_m_s": {"300 K": [0.082, 0.81, 7.2, null], "600 K": [0.078, 0.77, 7.0, null], "900 K": [0.072, 0.72, 6.5, null]}, "conductivity_over_relaxation_time_by_axis_1e18_per_ohm_m_s": {"a": {"300 K": [0.058, 0.57, 5.1, null], "600 K": [0.055, 0.55, 5.0, null], "900 K": [0.051, 0.51, 4.6, null]}, "c": {"300 K": [0.13, 1.3, 11, null], "600 K": [0.12, 1.2, 11, null], "900 K": [0.11, 1.1, 10, null]}}, "undoped_seebeck_coefficient_microvolt_per_K": {"600 K": -447, "900 K": -299}, "undoped_seebeck_coefficient_with_scattering_by_density_of_states_microvolt_per_K": {"600 K": -1001, "900 K": -671}, "undoped_seebeck_coefficient_by_axis_microvolt_per_K": {"a": {"600 K": -32, "900 K": 0}, "c": {"600 K": -1117, "900 K": -782}}, "undoped_conductivity_over_relaxation_time_1e18_per_ohm_m_s": {"600 K": 4.7e-05, "900 K": 0.0042}, "undoped_conductivity_over_relaxation_time_by_axis_1e18_per_ohm_m_s": {"a": {"600 K": 4.4e-05, "900 K": 0.0039}, "c": {"600 K": 5.4e-05, "900 K": 0.0048}}, "undoped_carriers_of_each_sign_per_cm3": {"600 K": 440000000000000.0, "900 K": 4.2e+16}, "fermi_level_above_the_conduction_band_bottom_eV": {"300 K": [-0.04, 0.03, 0.2, null], "600 K": [-0.14, -0.01, 0.19, null], "900 K": [-0.27, -0.08, 0.16, null]}, "conductivity_mass_in_electron_masses": {"300 K": [0.34, 0.35, 0.39, null], "600 K": [0.36, 0.37, 0.4, null], "900 K": [0.39, 0.39, 0.43, null]}, "seebeck_mass_in_electron_masses": {"300 K": [0.36, 0.36, 0.38, null], "600 K": [0.37, 0.37, 0.38, null], "900 K": [0.39, 0.39, 0.44, null]}, "highest_power_factor_over_relaxation_time_1e10_W_per_m_K2_s": {"300 K": 2.6, "600 K": 15, "900 K": 44}, "doping_at_that_power_factor_per_cm3": {"300 K": 2e+19, "600 K": 6e+20, "900 K": 9e+20}, "seebeck_coefficient_at_that_power_factor_microvolt_per_K": {"300 K": -133, "600 K": -71, "900 K": -113}, "with_a_coefficient_of_at_least_100_microvolt_per_K": {"highest_power_factor_over_relaxation_time_1e10_W_per_m_K2_s": {"600 K": 7.2}, "doping_at_that_power_factor_per_cm3": {"600 K": 6e+19}, "seebeck_coefficient_at_that_power_factor_microvolt_per_K": {"600 K": -132}}, "gap_of_these_bands_eV": 1.22}, "ground_state": {"method": "r²SCAN", "program": "dft", "energy_above_hull_meV_per_atom": 18, "magnetic_order": "none"}, "notes_on_the_results": {"notes": ["The bands have a gap of 1.22 eV, against a gap of 1.24 eV without spin–orbit coupling.", "Within 0.3 eV of their bottom, the conduction bands have minima at Γ (one valley).", "The sums count the calculated bands' states within 1.2 eV of the band edges, with BoltzTraP2's limit on the Fermi function's argument (fd._FD_XMAX) set to 60. For the second set, our script finds the mean squared velocity at each energy in bins of 0.005 meV, on up to eight randomly shifted k-meshes.", "BoltzTraP2 interpolated the bands from 253 k-points that symmetry leaves distinct, and misses further points near the edges by about 1 meV. The crystal's lattice planes lie up to 8.4 Å apart, so each k-point near a band edge was put on a line of 12 across the zone, at right angles to those planes. As a check, the sums were repeated with lines of half as many, and with a Fourier series that is smoother from one line to the next, each time with other random shifts. That changes the given tables of Seebeck coefficients and conductivities by 5% or less, with a coefficient's size taken as at least 86 μV/K and at most 500.", "The undoped values hang on the gap, and the coefficient above all on the assumption that electrons and holes have the same relaxation time. At 600 and 900 K they hold only for a perfect crystal, since a real one's defects can outnumber so few carriers. At 300 K so few carriers cross the gap that they aren't given.", "A null Seebeck coefficient at one doping is where the Fermi level would lie over 0.5 eV beyond the gap, which wasn't calculated.", "The highest power factor is sought among the dopings of 10¹⁷ to 10²¹ per cm³ that give the coefficient the carriers' own sign, and leave the Fermi level within 0.5 eV of the gap. At 600 and 900 K it is still rising at one of those limits. At 600 K its coefficient is under 100 μV/K in size, so the carriers' own conduction of heat would leave a poor thermoelectric."]}, "run_times": {"this_property": ["r²SCAN+SOC single point with band energies, 3 runs (7 atoms, 72 k-points): from 7 s (bands at 40 k-points) to 19 s (bands at 60 k-points) on 16 vCPUs, summing to 33 s.", "r²SCAN+SOC single point with band energies (7 atoms, 72 k-points, bands at 135 k-points): 85 s on 4 vCPUs (Intel Xeon).", "BoltzTraP2, band interpolation and Boltzmann transport, 3 runs (7 atoms, 6 bands): from 8 s (175 irreducible k-points) to 9 s (253 irreducible k-points) on 4 vCPUs (AMD EPYC), summing to 25 s.", "BoltzTraP2, band interpolation and search for valleys (7 atoms, 6 bands, 124 irreducible k-points): 2 s on 4 vCPUs (Intel Xeon).", "Together these used 16 vCPU-minutes."]}}